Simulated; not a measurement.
{"formula": "Na8SnSb4", "space_group": "Fd-3m", "property": "lattice thermal conductivity", "of": {"temperature_K": 600}, "method": {"name": "the phonons' Boltzmann equation with three-phonon, four-phonon and isotope scattering, and wave-like tunnelling between branches, on forces from r²SCAN+rVV10", "program": "The DFT code, phono3py 4.13 and FourPhonon 1.3, with our own scripts for the force constants", "known_error": "In our tests near 300 K, some in PBEsol, crystals that were too anharmonic for this method or had imaginary modes came out at 0.3 to 4 times the measured value."}, "notes": ["An element's sites are numbered in the order in which the structure lists them.", "Wavevectors q are in the reciprocal axes of the conventional cell.", "The values leave out spin–orbit coupling.", "The remaining notes are on the crystal's structure and ground state.", "With spin–orbit coupling a gap in r²SCAN+rVV10 is usually too narrow, so it needn't be nearer the real one than the gap without."], "caution": "Some of these results are doubtful; see the notes after them.", "values": {"conductivity_W_per_m_K": null}, "structure": {"origin_choice": 2, "cell": {"a": 14.717}, "sites": [["Na", "16c", 0, 0, 0], ["Na", "48f", 0.3963, 0.125, 0.125], ["Sn", "8a", 0.125, 0.125, 0.125], ["Sb", "32e", 0.2366, 0.2366, 0.2366]], "relaxed_in": "r²SCAN+rVV10", "starting_structure": "a measured one from the Crystallography Open Database"}, "ground_state": {"method": "r²SCAN+rVV10", "program": "dft", "energy_above_hull_meV_per_atom": 0, "magnetic_order": "none"}, "notes_on_the_results": {"notes": ["The conductivity isn't settled, since in displacements as large as thermal motion's at 600 K the cubic forces are 35.8% of the harmonic ones, and we trust force constants of the lattice at rest only up to 30%. The fitted force constants give no imaginary phonon.", "Its phonons' widths are on average 8.6% of their frequencies, where we trust this perturbation theory only up to 8%. Without four-phonon scattering, whose calculated rates are unsure once they are so high, the mean width would be 5.4%. The solution itself came to 0.55 W/(m K), as a mean over directions. That and the figures below may be far off, and count as no values. In our tests, crystals that were too anharmonic mostly came out at 0.4 to 0.9 times their measured conductivities, but CuI at 4 times. The force constants were fitted to the forces in 30 randomly displaced supercells, with Born charges found by perturbation theory with r²SCAN.", "The heat capacity is 1.34 MJ/(m³ K). In displacements as large as classical thermal motion's, the cubic forces are 36% of the harmonic ones. The strongest bonds set that figure, which says little of a loosely held atom. Over all the modes, most of which carry little heat, the phonons' widths are on average 8.6% of their frequencies, and would be 5.4% without four-phonon scattering. Four-phonon collisions make 17% of the scattering of those that carry the heat.", "Half of the heat is carried by phonons below 20 cm⁻¹, and nine tenths below 71, in a spectrum that reaches 204. Half is carried by free paths of over 13 nm, in modes that hold 0.53% of the heat capacity. Half is carried by phonons that are faster than 1.6 km/s, and half by those that live longer than 8.1 ps. These medians follow whichever modes still carry the heat, so more scattering can raise them.", "By frequency, in steps of 20 cm⁻¹ from zero, the shares of the heat are 51, 29, 6, 6, 2 and 2%, with 4% above 120. By branch, counted from the lowest at each wavevector, the first 6 carry 25, 27, 28, 1, 1 and 1%, and the other 72 together 16%.", "These are the 8 modes with the largest shares of the heat on this mesh of 343 wavevectors, each with its number of equivalent wavevectors, its frequency, speed and lifetime, and their joint share: branch 3 at q = (1/7, 1/7, 1/7), ×8, 19 cm⁻¹, 3.3 km/s, 13 ps, 9.5%; branch 3 at q = (2/7, 0, 0), ×6, 19 cm⁻¹, 2.9 km/s, 18 ps, 7.0%; branch 2 at q = (1/7, 1/7, 1/7), ×8, 9 cm⁻¹, 1.6 km/s, 38 ps, 6.3%; branch 1 at q = (1/7, 1/7, 1/7), ×8, 9 cm⁻¹, 1.6 km/s, 38 ps, 6.3%; branch 3 at q = (3/7, 1/7, 1/7), ×24, 33 cm⁻¹, 2.6 km/s, 4.8 ps, 4.5%; branch 1 at q = (3/7, 1/7, 1/7), ×24, 19 cm⁻¹, 1.9 km/s, 8.9 ps, 4.5%; branch 2 at q = (3/7, 1/7, 1/7), ×24, 20 cm⁻¹, 1.6 km/s, 8.4 ps, 3.1%; branch 2 at q = (2/7, 2/7, 0), ×12, 19 cm⁻¹, 2.1 km/s, 8.8 ps, 2.9%. The modes nearest Γ also stand for the longer waves that the mesh misses, so their shares, and those of the lowest frequencies, depend on the mesh. The four-phonon rates are sampled at random, so the lifetime and share of a mode that is scattered mostly that way can be far off.", "It would be 15% higher without four-phonon scattering, the same with one isotope of each element, and the same by relaxation times, which treat every collision as resisting the flow. Tunnelling between modes gives 40% of it, or 0.22 W/(m K), which is left out of the shares of the heat above. Our own correction for the longest sound waves, which phono3py's mesh samples poorly, gives 10% of the conductivity. In grains of 100 nm, whose walls scatter every phonon, it is 0.48 W/(m K), or 87% as much. That includes 0.21 W/(m K) of tunnelling, which was calculated again with the walls' scattering added to the modes' widths. Of the heat in those grains, tunnelling aside, half is carried below 25 cm⁻¹ and nine tenths below 78, and the lowest three branches carry 76%. Tunnelling isn't calculated again for the mean values without four-phonon scattering and with one isotope of each element, but is held at 0.22 W/(m K).", "By the fitted force constants, the lowest optical mode at Γ is 53 cm⁻¹, with 78% of its kinetic energy on Sb and 22% on Na (22% on Na2); and the lowest mode of the waves that double the cell, at L, is 24 cm⁻¹, moving the atoms mostly across the wavevector, with 61% of its kinetic energy on Sb, 21% on Sn and 18% on Na (12% on Na2). Under 40 cm⁻¹ the fit can be off by tens of cm⁻¹, and can hide a weak instability. A mode can be low because its atoms are heavy, so these shares needn't show which atom is held most loosely.", "At 600 K its phonons are strongly damped. Heat then also shifts their frequencies, which is left out, and can change the value by a third or more.", "A separate calculation of its harmonic spectrum, by frozen waves, found no imaginary mode at its own wavevectors.", "The remaining notes are on the crystal's structure and ground state.", "The ground state's band edges weren't searched for again with spin–orbit coupling, so its gap with that may be too wide.", "In r²SCAN+rVV10, a gap as narrow as this crystal's is often half the real one, or less."]}, "run_times": {"this_property": ["Drawing of randomly displaced supercells: 1 s on 4 vCPUs (AMD EPYC).", "r²SCAN+rVV10 single point, 34 runs: from 39 s (78 atoms, 12 k-points) to 3.5 min (130 atoms, 12 k-points) on 16 vCPUs (AMD EPYC), summing to 53 min.", "r²SCAN DFPT permittivity and Born charges with their ground state (26 atoms, 4×4×4 k-mesh, further k-points of its own for the field's response): 68 s on 16 vCPUs (AMD EPYC).", "phono3py and FourPhonon, phonon Boltzmann transport with three-phonon scattering and randomly sampled four-phonon processes, after a fit of force constants to given forces (26 atoms, 343 three-phonon q-points): 2.1 min on 16 vCPUs (AMD EPYC).", "Together these used 15 vCPU-hours."]}}